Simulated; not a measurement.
{"formula": "VGaAl2", "space_group": "I-4m2", "property": "orbital make-up of the electronic states", "method": {"name": "r²SCAN, with Löwdin's projections of the states", "program": "our DFT code", "known_error": "In our tests on 61 crystals, our DFT code and VASP agreed within 0.05 eV on a centre and 1 point on a share nine times in ten, but another choice of orbitals often changes a share by 10 to 60% of itself, and typically moves a centre by 0.1 eV, or by 0.3 for an early metal's d and 0.7 for a metal's p."}, "notes": ["Our DFT code projects the states on free atoms' orbitals, made orthogonal by Löwdin's method, and our own script averages over energy, so counts and shares are approximate.", "A shell's centre is the mean energy of the middle 80% of its filled states, over all its element's atoms, and its marks are the means around their 10% and 90% points. Its count includes its share of the bonds, so a formally empty shell has one too.", "Energies are from the Fermi level, and states are counted down to −17 eV. A shell may have gaps between its marks, so its centre is a mean and needn't be a level. Weight in a distant band can pull a mark far out, and the centre too.", "Densities of states are of both spins, and are converged to about 5%, except beside narrow peaks and in dips. Those at the Fermi level are averaged over about 0.1 eV, so beside a steep edge they take in its tail.", "The rest of the states lies in shells that aren't named, such as most elements' outer s, or in no orbital, as between the atoms. Most metals' empty p shells aren't projected on, so their neighbours' counts and shares take in part of that weight."], "caution": "The crystal's structure or ground state is in some doubt; see the notes after the results.", "values": {"filled_shells": {"V 3d": {"electrons_per_atom": 4.2, "centre_eV": -1.63, "lower_mark_eV": -4.3, "upper_mark_eV": -0.4}, "Ga 4s": {"electrons_per_atom": 1.0, "centre_eV": -7.32, "lower_mark_eV": -10.7, "upper_mark_eV": -3.1}, "Ga 4p": {"electrons_per_atom": 2.4, "centre_eV": -4.14, "lower_mark_eV": -8.5, "upper_mark_eV": -1.3}, "Al 3p": {"electrons_per_atom": 2.1, "centre_eV": -4.49, "lower_mark_eV": -9.4, "upper_mark_eV": -1.5}}, "states_at_the_fermi_level_per_eV_per_atom": 0.17, "mean_states_per_eV_per_atom_in_ranges_from_the_fermi_level": {"−1.5 to 0 eV": 0.5, "−0.3 to 0 eV": 0.3, "0 to 0.3 eV": 0.098, "0 to 1.5 eV": 0.6}, "shares_at_the_fermi_level_percent": {"V 3d": 88, "Al 3p": 5, "Ga 4p": 4, "the rest": 3}, "states_at_the_fermi_level_per_eV_per_atom_of_its_element": {"V 3d": 0.59, "Ga 4s": 0.001, "Ga 4p": 0.026, "Al 3p": 0.016}}, "structure": {"cell": {"a": 3.716, "c": 8.269}, "sites": [["V", "2a", 0, 0, 0], ["Ga", "2c", 0, 0.5, 0.25], ["Al", "2b", 0, 0, 0.5], ["Al", "2d", 0, 0.5, 0.75]], "relaxed_in": "r²SCAN", "starting_structure": "a calculated one from the Alexandria database"}, "ground_state": {"method": "r²SCAN", "program": "our DFT code", "energy_above_hull_meV_per_atom": 10, "magnetic_order": "none"}, "notes_on_the_results": {"notes": ["Within 1.5 eV of the Fermi level the density of states, per eV and atom and averaged over about 0.1 eV, is highest (1.28) at +1.05 eV. It stays above half of that from +0.78 to +1.38 eV. Within 1.5 eV of the Fermi level it is lowest (0.091) at +0.15 eV.", "The remaining notes are on the crystal's structure and ground state.", "Another structure of this formula, one from our own calculations in space group I4/mmm, lies 8 meV per atom below the crystal.", "The ground state's bands, in r²SCAN, touch or overlap only slightly, and that functional can close a real gap."]}, "run_times": {"this_property": ["Our DFT code, r²SCAN single point with density of states (4 atoms, 11×11×11 k-mesh, 19×19×19 k-mesh for the density of states): 35 s on 4 vCPUs (AMD EPYC)."]}}